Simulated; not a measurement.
{"material": "amorphous SiO₂/largely crystalline HfO₂ with an oxide layer of 50% Gd and 50% Nb", "family": "dipole layers between amorphous silica and largely crystalline hafnia", "design": {"dopant": "Nb", "codopant": "Gd", "share": 50}, "added_cations_1e14_per_cm2": {"Gd": 3.63, "Nb": 3.63}, "method": "Learned potentials made this structure. NEP89 quenched the two films, and PET-MAD relaxed them, and then, with every mass set to 25 u, melted the middle of the stack at 5000 K, held it at 3200 K for 4.5 ps, cooled it to 1400 K in 9 ps and then to 100 K, and relaxed it. r²SCAN in VASP at 420 eV (PAW, Γ point, dipole correction) then relaxed it for up to 12 steps, towards 0.12 eV/Å. Atoms tagged 0 stayed where the potentials put them, and those tagged 2 moved as one body. A threshold shift is the vacuum step of a blank, which is the same stack with a layer of HfO₂, less this stack's. The learned potential is poor for open 4f shells, so it melted Y in place of Gd, and only the DFT relaxation tells the two apart. There Gd is trivalent, with its 4f electrons held in the core, so their levels are left out of the gap. Our DFT code has no PAW file of Eu, Gd or Yb with 4f in the core, so VASP calculated these cells. The undoped ones are our DFT code's.", "check_against_measurements": "This method missed its check: for six elements, differences between mean shifts were 0.32 V off, where 0.25 was allowed and predicting no change gives 0.44. That supports a large change's direction, and not its size. The other quantities are unchecked. Measured with Gd alone, in other stacks: about −0.35 V from a cap of unknown dose, though +0.11 V without the gate's silicon overlayer (Caraveo-Frescas et al., Applied Physics Letters, 2012). No measured shift was compared for Nb.", "limits": "There is no silicon channel, gate metal or fixed charge, and the layer was put at the interface by hand. The potentials have no explicit long-range electrostatics. PET-MAD's energies favour large dipoles more than r²SCAN's do, so it probably exaggerates differences between layers. The slab's free faces can set its gap. The melt's height is fixed by an assumed volume for each oxide, which the added thickness mostly repeats.", "note": "This is one small glass. Its step scatters from glass to glass by 0.6 to 1.2 V, depending on the layer, so only the mean of many is a prediction. A state's shares are of its weight inside VASP's PAW spheres, and another division would give other shares.", "zero_of_the_shifts": "The blank only adds HfO₂ to HfO₂, which should shift nothing, yet its vacuum step lies 0.26 ± 0.05 V from that of the stack with no layer, for an unknown cause. So the zero of these shifts is unsure by about that much, and those from the blank were mostly more negative than the measured ones. This layer's mean shift is negative from the blank and positive from the stack with no layer, so the calculation doesn't show which way it moves a threshold.", "threshold_shift_of_all_cells_V": {"mean": -0.213, "standard_error": 0.074, "cells": 127, "mean_from_the_stack_with_no_layer": 0.05}, "r2SCAN": {"vacuum_step_hafnia_less_silica_eV": -1.647, "slab_gap_eV": 3.306, "highest_filled_state_shares": {"O": 0.96, "Si": 0.0, "Hf": 0.03, "Nb": 0.01, "Gd": 0.0}, "lowest_empty_state_shares": {"O": 0.14, "Si": 0.0, "Hf": 0.02, "Nb": 0.82, "Gd": 0.02}, "threshold_shift_V": -0.281, "largest_force_left_eV_per_angstrom": 0.537, "dopants": {"Gd": {"effective_coordination_number": 5.03, "oxygen_bond_angstrom": 2.265, "share_of_its_oxygens_on_Si": 0.35, "share_of_its_oxygens_on_Hf": 0.35}, "Nb": {"effective_coordination_number": 4.77, "oxygen_bond_angstrom": 1.938, "share_of_its_oxygens_on_Si": 0.33, "share_of_its_oxygens_on_Hf": 0.28}}, "Si_O_Si_bridges": 42, "oxygens_on_one_Si": 12, "O_O_bonds": 0}, "structure_from_the_learned_potentials": {"cell_angstrom": [10.5, 10.5, 30.0], "elements": "O O O O Si O O Si Si Si O O Si O O O O Si Si O O O O O Si Si O Si O O O O O Si Si Si O Si Si Si Si O O O O O O Si O O O O O O O O O O Si Si Si O O Si O O Si O O O Si O O O O O Hf O O Hf O O O O Hf O O O O O O O Hf O Hf O Hf O O Hf O O Hf Hf Hf Hf O Hf Hf O O Hf O O Hf O O O O O O Hf Hf O Hf O O O O O Hf Hf Hf O O Hf O Hf O O Hf O O O Nb Gd O O O O O O O Gd O O O O Gd Nb O O O O O Nb Gd Nb", "tags": "101101000001100010010001011001010111111110001101100101011110111010010001211112222122122111112211122211121112211212122121211121121212222212211222111111111111111111111111", "positions_angstrom": [[2.534, 6.831, 10.386], [8.428, 9.501, 7.632], [1.331, 2.535, 9.745], [1.054, 6.258, 13.17], [6.46, 1.243, 6.155], [9.13, 7.102, 12.694], [7.334, 5.438, 5.872], [0.918, 10.482, 6.669], [5.293, 10.36, 8.4], [8.407, 6.592, 6.331], [3.147, 2.494, 6.238], [9.59, 4.482, 12.859], [6.014, 8.931, 10.857], [2.041, 4.934, 6.208], [6.105, 4.55, 8.122], [6.341, 0.931, 7.748], [5.304, 10.195, 10.019], [0.314, 2.493, 8.482], [7.405, 8.448, 8.327], [1.494, 10.483, 10.276], [0.814, 1.424, 7.392], [8.409, 8.034, 5.5], [5.873, 8.886, 7.939], [4.707, 5.346, 10.189], [0.693, 5.272, 7.076], [7.626, 4.114, 16.345], [9.036, 2.326, 14.204], [3.574, 0.929, 6.284], [9.287, 2.164, 8.875], [5.486, 2.937, 10.111], [3.861, 0.274, 7.759], [6.605, 9.253, 12.295], [2.281, 0.068, 5.771], [0.445, 9.561, 9.434], [2.59, 6.273, 13.662], [10.169, 5.932, 12.374], [7.7, 4.5, 14.752], [1.032, 6.646, 9.853], [9.007, 1.214, 10.193], [8.355, 3.667, 13.515], [5.272, 1.173, 13.857], [7.872, 6.982, 7.823], [10.147, 10.115, 5.721], [5.003, 0.852, 5.485], [3.237, 4.115, 17.288], [0.308, 8.078, 9.987], [0.218, 3.897, 7.741], [6.369, 2.36, 11.367], [1.97, 1.685, 12.327], [9.927, 5.966, 6.305], [1.153, 6.205, 8.304], [4.876, 7.783, 11.05], [7.592, 0.254, 5.495], [9.402, 10.151, 14.674], [3.555, 4.084, 8.249], [7.508, 1.367, 10.722], [3.646, 5.838, 12.512], [7.238, 3.367, 12.34], [1.235, 1.449, 10.956], [6.264, 4.364, 6.49], [3.957, 6.47, 11.039], [9.493, 10.237, 9.751], [0.126, 5.697, 10.807], [4.898, 4.13, 9.162], [10.1, 1.537, 11.411], [6.743, 2.852, 6.04], [3.355, 4.049, 6.623], [2.669, 5.531, 15.068], [0.94, 9.397, 7.873], [4.732, 4.597, 5.935], [8.635, 9.6, 6.022], [7.293, 8.428, 9.94], [4.493, 9.589, 22.699], [8.395, 7.911, 20.886], [0.111, 9.644, 18.812], [5.761, 7.916, 20.739], [9.51, 4.296, 19.134], [7.262, 0.843, 24.459], [1.964, 9.587, 22.493], [0.722, 2.59, 24.081], [7.262, 7.845, 24.471], [4.757, 8.603, 16.433], [7.262, 4.338, 24.465], [4.819, 4.343, 24.508], [4.401, 0.834, 19.115], [4.818, 7.837, 24.51], [4.497, 2.592, 22.694], [8.412, 6.071, 18.998], [5.543, 9.636, 18.811], [8.224, 4.39, 20.874], [5.776, 4.74, 20.19], [3.216, 6.296, 18.726], [5.967, 2.59, 24.088], [9.74, 9.589, 22.702], [4.862, 4.8, 18.352], [3.04, 4.283, 20.726], [6.708, 2.835, 20.372], [4.82, 0.842, 24.51], [7.213, 6.098, 22.51], [5.966, 9.589, 24.091], [9.008, 4.35, 17.132], [3.059, 7.774, 20.898], [9.697, 1.033, 19.129], [0.717, 6.09, 24.084], [1.661, 2.72, 20.48], [1.547, 9.533, 20.398], [0.662, 0.872, 20.621], [3.379, 7.84, 22.979], [5.961, 6.091, 24.091], [0.522, 5.768, 18.743], [9.491, 0.81, 17.076], [8.626, 7.841, 22.992], [8.239, 2.557, 19.136], [7.212, 9.591, 22.506], [7.049, 6.303, 20.429], [4.496, 6.092, 22.691], [10.074, 4.344, 24.512], [8.534, 0.46, 20.716], [2.015, 7.843, 24.457], [3.464, 1.253, 17.274], [9.742, 6.093, 22.698], [1.803, 5.955, 20.381], [7.051, 9.575, 20.361], [3.203, 1.16, 20.697], [3.382, 4.341, 22.976], [2.191, 8.28, 16.559], [5.168, 2.748, 18.891], [1.969, 2.592, 22.493], [10.212, 7.536, 17.014], [2.015, 4.337, 24.45], [4.292, 8.008, 19.305], [3.384, 0.84, 22.976], [8.63, 4.342, 22.991], [10.075, 0.841, 24.51], [9.744, 2.594, 22.698], [0.72, 9.587, 24.083], [0.607, 7.724, 20.417], [8.632, 0.841, 22.988], [2.015, 0.838, 24.447], [7.348, 7.679, 15.627], [9.675, 7.641, 18.935], [1.966, 6.096, 22.497], [10.073, 7.838, 24.515], [7.217, 2.596, 22.504], [3.274, 9.142, 15.199], [8.026, 8.583, 13.671], [6.26, 4.695, 17.004], [1.763, 10.312, 15.016], [5.976, 0.916, 20.511], [5.279, 1.622, 12.306], [7.027, 10.199, 16.528], [5.798, 6.872, 18.386], [3.012, 7.873, 13.896], [0.281, 9.527, 16.488], [3.014, 9.62, 19.056], [0.472, 4.355, 20.774], [4.384, 10.376, 14.232], [7.348, 2.491, 16.372], [1.666, 6.198, 16.88], [3.246, 2.657, 16.08], [0.402, 2.674, 18.84], [7.929, 8.785, 18.556], [4.623, 2.385, 14.785], [6.806, 0.814, 14.21], [1.599, 2.577, 15.369], [6.556, 8.426, 17.052], [0.543, 1.36, 13.88], [8.107, 0.972, 15.64]]}, "structure_after_r2SCAN": {"cell_angstrom": [10.5, 10.5, 30.0], "elements": "O O O O Si O O Si Si Si O O Si O O O O Si Si O O O O O Si Si O Si O O O O O Si Si Si O Si Si Si Si O O O O O O Si O O O O O O O O O O Si Si Si O O Si O O Si O O O Si O O O O O Hf O O Hf O O O O Hf O O O O O O O Hf O Hf O Hf O O Hf O O Hf Hf Hf Hf O Hf Hf O O Hf O O Hf O O O O O O Hf Hf O Hf O O O O O Hf Hf Hf O O Hf O Hf O O Hf O O O Nb Gd O O O O O O O Gd O O O O Gd Nb O O O O O Nb Gd Nb", "tags": "101101000001100010010001011001010111111110001101100101011110111010010001211112222122122111112211122211121112211212122121211121121212222212211222111111111111111111111111", "positions_angstrom": [[2.588, 6.851, 10.378], [8.428, 9.501, 7.632], [1.343, 2.545, 9.73], [1.09, 5.944, 13.298], [6.46, 1.243, 6.155], [9.392, 7.293, 12.789], [7.334, 5.438, 5.872], [0.918, 10.482, 6.669], [5.293, 10.36, 8.4], [8.407, 6.592, 6.331], [3.147, 2.494, 6.238], [9.35, 4.653, 12.759], [6.055, 8.951, 10.879], [2.041, 4.934, 6.208], [6.105, 4.55, 8.122], [6.341, 0.931, 7.748], [5.328, 10.193, 10.022], [0.314, 2.493, 8.482], [7.405, 8.448, 8.327], [1.507, 10.484, 10.26], [0.814, 1.424, 7.392], [8.409, 8.034, 5.5], [5.873, 8.886, 7.939], [4.75, 5.332, 10.199], [0.693, 5.272, 7.076], [7.311, 4.394, 16.238], [8.854, 2.539, 14.091], [3.574, 0.929, 6.284], [9.287, 2.164, 8.875], [5.457, 2.872, 9.993], [3.861, 0.274, 7.759], [6.647, 9.294, 12.321], [2.281, 0.068, 5.771], [0.45, 9.562, 9.428], [2.659, 6.129, 13.651], [10.216, 5.98, 12.401], [7.401, 4.677, 14.61], [1.082, 6.659, 9.849], [8.999, 1.216, 10.189], [8.114, 3.846, 13.404], [4.987, 1.362, 13.728], [7.872, 6.982, 7.823], [10.147, 10.115, 5.721], [5.003, 0.852, 5.485], [2.861, 4.43, 17.418], [0.349, 8.082, 9.985], [0.218, 3.897, 7.741], [6.289, 2.349, 11.287], [2.001, 1.716, 12.291], [9.927, 5.966, 6.305], [1.153, 6.205, 8.304], [4.939, 7.775, 11.07], [7.592, 0.254, 5.495], [9.319, 10.42, 14.577], [3.555, 4.084, 8.249], [7.508, 1.378, 10.748], [3.706, 5.786, 12.482], [7.056, 3.465, 12.217], [1.273, 1.452, 10.926], [6.264, 4.364, 6.49], [4.008, 6.472, 11.028], [9.5, 10.24, 9.757], [0.205, 5.733, 10.854], [4.898, 4.13, 9.162], [10.12, 1.545, 11.39], [6.743, 2.852, 6.04], [3.355, 4.049, 6.623], [2.865, 5.328, 15.042], [0.94, 9.397, 7.873], [4.732, 4.597, 5.935], [8.635, 9.6, 6.022], [7.317, 8.443, 9.944], [4.22, 10.025, 22.527], [8.134, 8.321, 20.735], [-0.148, 10.036, 18.743], [5.502, 8.356, 20.564], [9.236, 4.704, 19.002], [6.989, 1.278, 24.287], [1.691, 10.023, 22.321], [0.449, 3.025, 23.909], [6.988, 8.281, 24.298], [4.504, 8.806, 16.429], [6.988, 4.774, 24.293], [4.545, 4.779, 24.335], [4.154, 1.235, 18.939], [4.545, 8.273, 24.338], [4.224, 3.027, 22.522], [8.172, 6.483, 18.875], [5.304, 10.044, 18.628], [7.982, 4.805, 20.724], [5.544, 5.108, 20.102], [2.946, 6.704, 18.605], [5.694, 3.026, 23.916], [9.467, 10.024, 22.53], [4.571, 5.126, 18.302], [2.793, 4.717, 20.59], [6.469, 3.216, 20.238], [4.546, 1.278, 24.338], [6.94, 6.534, 22.338], [5.692, 10.025, 23.919], [8.685, 4.764, 17.006], [2.82, 8.241, 20.72], [9.451, 1.456, 19.01], [0.443, 6.526, 23.912], [1.423, 3.144, 20.304], [1.313, 9.96, 20.243], [0.418, 1.311, 20.468], [3.105, 8.275, 22.807], [5.688, 6.526, 23.919], [0.259, 6.188, 18.602], [9.26, 1.142, 16.989], [8.352, 8.277, 22.82], [8.0, 2.972, 19.005], [6.938, 10.027, 22.334], [6.764, 6.723, 20.261], [4.222, 6.527, 22.519], [9.801, 4.779, 24.34], [8.261, 0.891, 20.568], [1.742, 8.278, 24.285], [3.258, 1.768, 17.15], [9.468, 6.529, 22.526], [1.548, 6.382, 20.233], [6.774, 9.994, 20.207], [2.939, 1.57, 20.519], [3.108, 4.776, 22.804], [1.973, 8.428, 16.415], [4.943, 3.132, 18.801], [1.695, 3.028, 22.321], [9.921, 7.964, 16.898], [1.742, 4.772, 24.278], [4.037, 8.422, 19.111], [3.11, 1.276, 22.804], [8.356, 4.778, 22.818], [9.802, 1.277, 24.338], [9.471, 3.029, 22.526], [0.447, 10.023, 23.911], [0.379, 8.132, 20.289], [8.359, 1.277, 22.816], [1.742, 1.273, 24.275], [7.128, 7.672, 15.592], [9.434, 8.043, 18.834], [1.692, 6.532, 22.325], [9.799, 8.274, 24.342], [6.944, 3.031, 22.332], [3.142, 9.206, 15.037], [8.068, 8.643, 13.751], [5.904, 4.941, 16.864], [1.678, 10.452, 14.833], [5.707, 1.304, 20.366], [5.109, 1.662, 12.147], [6.924, 10.26, 16.167], [5.56, 7.147, 18.361], [2.919, 7.755, 13.873], [0.183, 9.896, 16.447], [2.741, 10.031, 18.85], [0.234, 4.773, 20.603], [4.238, 10.467, 14.068], [7.158, 2.753, 16.327], [1.436, 6.366, 16.744], [2.971, 3.169, 15.895], [0.134, 3.098, 18.689], [7.672, 9.156, 18.448], [4.236, 2.561, 14.558], [6.534, 1.237, 14.142], [1.272, 2.869, 15.331], [6.379, 8.61, 16.95], [0.418, 1.559, 13.764], [7.933, 1.26, 15.479]]}, "run_times": ["melt and quench of 2 cells with the learned potential PET-MAD, 64 runs (168 atoms): 2,176 to 6,065 s each on 4 vCPUs (AMD EPYC, Intel Xeon).", "r²SCAN relaxation in VASP, 128 runs (168 atoms): 936 to 8,833 s each on 16 vCPUs (AMD EPYC, Intel Xeon).", "HSE06 single point in VASP, 4 runs (168 atoms): 1,689 to 2,091 s each on 16 vCPUs (AMD EPYC)."]}